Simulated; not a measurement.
{"molecule": "TiBr2", "what": "The cross section and rate for the ionisation of titanium dibromide by electrons, with its polarisability, in the gas", "formula": "Br2Ti", "about": "Each species is calculated as one molecule in vacuum, in its lowest form found. Molecules are chosen to fill series, and some have never been made.", "series": ["The ions of MBr2, in the gas", "The ions of TiBrX, in the gas", "The ions of TiX2, in the gas", "The ions of TiCp₂₋ₙBrₙ, in the gas", "The ions of TiClₙBr2, in the gas", "The ions of TiCl₂₋ₙBrₙ, in the gas", "The ions of TiBrₙ, in the gas"], "method": {"structure": "The lowest form found of the neutral, a triplet, from starts that the learned potential OrbMol-v2 proposed. It was relaxed in ωB97X-D3(BJ), in PySCF.", "cross_section": "The binary-encounter-Bethe (BEB) model of Kim and Rudd (Phys. Rev. A 50, 3954), a formula with no fitted constant, on the binding and kinetic energies of Hartree–Fock orbitals from PySCF 2.15.1. Those are in def2-TZVP. The level with the largest share (91%) of the orbital that ωB97X-D3(BJ)'s ion lacks is moved to ωB97M-V's vertical ionisation energy, as is any that lies above that, and the others keep Hartree–Fock's energies, which are often too deep. The rates depend strongly on those levels, so they're rougher than the peak. It's the total over all the ions that a collision gives, but leaves out excitation followed by autoionisation. Orbitals of like energies are listed together. Atoms beyond Ne have that basis uncontracted, and SBKJC core potentials, after Huo and Kim (Chem. Phys. Lett. 319, 576). Ionisation from those cores is left out.", "on_G₀W₀'s_levels": "The same sum, on ωB97X-D3(BJ)'s orbitals in that basis, with their binding energies from PySCF's G₀W₀ (density-fitted, by analytic continuation), and with no level moved. Each estimates a band of the photoelectron spectrum, without spin–orbit coupling, though beyond about 20 eV a real band often breaks up into satellites. Levels that DFT puts deeper than 40 eV only keep DFT's energies, and are marked so. A level's make-up is Löwdin's, in the free atoms' orbitals. Each spin has levels of its own, which only roughly stand for the ion's multiplets.", "dipole_and_polarisability": "ωB97M-V without its VV10 term, in PySCF, with all electrons in x2c-TZVPPall and diffuse functions. The polarisability is the electronic part alone, from the dipole in small static fields."}, "checks_against_measurements": ["On 1 measured peak cross section of a transition metal's compound, BEB on Hartree–Fock's levels is off by 0.30 Å² (2.0%), but that is too few to judge. BEB on G₀W₀'s levels is off by 9.7%.", "The rates, and the cross sections away from the peak, aren't checked.", "On 23 measured first photoelectron bands of transition metals' compounds (mostly closed shells), G₀W₀ is off by a mean of 0.25 eV (2.6%) and at most 0.7 eV, which passes the limit of 5% that was set beforehand. Their deeper levels aren't checked.", "On 16 measured polarisabilities (of hydrides, halides, three metallocenes and OsO4), ωB97M-V is off by a mean of 0.31 Å³ (3.6%), which passes the limit of 6% that was set beforehand, as do its trends. It had no case like this one, so this counts as unchecked."], "vertical_ionisation_energy_eV": {"ωB97M-V": 8.42, "PBE0-D3(BJ)": 8.28, "r²SCAN-D4": 8.15, "B2GP-PLYP-D3(BJ)": 8.29, "CCSD(T)": 8.35}, "Hartree–Fock_orbitals_[binding_eV,kinetic_eV,electrons]": [[10.4, 56.7, 1, "moved to the ionisation energy"], [11.3, 17.2, 6], [11.5, 17.6, 2], [11.8, 20.7, 2], [13.0, 20.1, 1], [13.2, 105.4, 1], [14.0, 45.9, 1], [27.4, 14.0, 4], [48.3, 65.0, 3], [52.4, 65.2, 3], [78.8, 36.8, 1], [82.1, 36.9, 1]], "BEB_cross_section_Å²": {"10 eV": 0.107, "12 eV": 0.59, "15 eV": 2.81, "20 eV": 5.89, "30 eV": 9.25, "50 eV": 11.4, "70 eV": 11.6, "100 eV": 10.9, "200 eV": 8.29, "500 eV": 4.75, "1000 eV": 2.85}, "its_peak": {"eV": 62, "Å²": 11.6}, "BEB_rate_coefficient_for_Maxwellian_electrons_m³_per_s": {"kT = 2 eV": {"value": 4.2e-16, "with_the_methods'_highest_and_lowest_ionisation_energies": [4.2e-16, 4.5e-16]}, "kT = 3 eV": {"value": 3.4e-15, "with_the_methods'_highest_and_lowest_ionisation_energies": [3.4e-15, 3.5e-15]}, "kT = 5 eV": {"value": 2.1e-14, "with_the_methods'_highest_and_lowest_ionisation_energies": [2.1e-14, 2.1e-14]}, "kT = 10 eV": {"value": 9.6e-14, "with_the_methods'_highest_and_lowest_ionisation_energies": [9.6e-14, 9.7e-14]}}, "on_G₀W₀'s_levels": {"G₀W₀_levels_[binding_eV,kinetic_eV,electrons,make-up]": [[8.6, 66.1, 1, "57% Ti 3d, 31% Ti 4s"], [9.8, 105.2, 1, "94% Ti 3d"], [10.9, 17.3, 4, "99% Br 4p"], [11.2, 19.8, 5, "89% Br 4p"], [11.3, 21.2, 1, "98% Br 4p"], [12.5, 22.1, 1, "81% Br 4p"], [12.7, 33.3, 1, "70% Br 4p, 21% Ti 3d"], [23.4, 14.3, 4, "92% Br 4s"], [43.6, 64.7, 3, "99% Ti 3p", "DFT's"], [45.5, 65.0, 3, "100% Ti 3p", "DFT's"], [69.0, 36.6, 1, "99% Ti 3s", "DFT's"], [70.7, 36.8, 1, "99% Ti 3s", "DFT's"]], "BEB_cross_section_Å²": {"10 eV": 0.0883, "12 eV": 0.896, "15 eV": 3.35, "20 eV": 6.57, "30 eV": 10.2, "50 eV": 12.5, "70 eV": 12.6, "100 eV": 11.8, "200 eV": 9.0, "500 eV": 5.14, "1000 eV": 3.08}, "its_peak": {"eV": 62, "Å²": 12.7}, "BEB_rate_coefficient_for_Maxwellian_electrons_m³_per_s": {"kT = 2 eV": 5.1e-16, "kT = 3 eV": 4e-15, "kT = 5 eV": 2.4e-14, "kT = 10 eV": 1.1e-13}, "agreement": "Its first level, at 8.58 eV, is 2% above ωB97M-V's vertical ionisation energy without its spin–orbit shift. Its peak is 9% above that on Hartree–Fock's levels, and its rate at kT = 3 eV is 18% above theirs."}, "in_ωB97M-V": {"dipole_moment_D": 0.0, "mean_polarisability_Å³": 12.0}, "atoms_in_ωB97X-D3(BJ)_Å": "Ti 0.000 0.000 0.000; Br -1.987 0.545 1.216; Br 1.987 -0.546 -1.216", "run_times": ["ωB97X-D3(BJ) relaxations of a neutral species, with its vibrations, and its single points in four functionals and with spin–orbit coupling, and its ions at that structure, its Hartree–Fock orbitals and its dipole in small fields, in PySCF (3 atoms): 845 s on 4 vCPUs (AMD EPYC).", "ωB97X-D3(BJ) single points of a neutral and its cation, with the neutral's Hartree–Fock orbitals and G0W0 levels, in PySCF (3 atoms): 106 s on 4 vCPUs (AMD EPYC)."]}